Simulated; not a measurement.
{"formula": "SrAlB3O6F2", "space_group": "P2_1/c", "property": "elastic stiffness", "method": {"name": "r²SCAN, from the stresses under strains of about 1% with the atoms relaxed, at 0 K", "program": "dft", "known_error": "In our tests of r²SCAN on semiconductors and insulators without moments, the bulk modulus was typically 6% from the measured one (167 crystals), and the shear modulus 4%, mostly too high (57)."}, "notes": ["The constants are the independent ones, in Voigt's notation, with x along a and y in the plane of a and b.", "The first three moduli are a polycrystal's, as Hill's means of Reuss's and Voigt's bounds, and they give the sound speeds and the Debye temperature. The hydrostatic bulk modulus is a single crystal's, in the limit of zero pressure. The minimum conductivity is Cahill's estimate of what vibrations alone would carry in the same solid fully disordered, at high temperature, and isn't the crystal's.", "An elastically stable crystal can still have unstable vibrations.", "The remaining notes are on the crystal's structure and ground state.", "The gap in r²SCAN is typically 20 to 30% too narrow, by our tests."], "caution": "Some of these results are doubtful; see the notes after them.", "structure": {"cell": {"a": 6.954, "b": 12.497, "c": 7.271, "beta": 110.5}, "sites": [["Sr", "4e", 0.1624, 0.1414, 0.1255], ["Al", "4e", 0.0515, 0.0967, 0.6237], ["B", "4e", 0.2877, 0.7431, 0.0155], ["B", "4e", 0.3605, 0.5675, 0.168], ["B", "4e", 0.4778, 0.0997, 0.8543], ["O", "4e", 0.1046, 0.7171, 0.8855], ["O", "4e", 0.1671, 0.5342, 0.0839], ["O", "4e", 0.2913, 0.1397, 0.8239], ["O", "4e", 0.3423, 0.6505, 0.5372], ["O", "4e", 0.4253, 0.6686, 0.1384], ["O", "4e", 0.4867, 0.0023, 0.2109], ["F", "4e", 0.0306, 0.5358, 0.6887], ["F", "4e", 0.1561, 0.1637, 0.4567]], "relaxed_in": "r²SCAN", "starting_structure": "a calculated one from the Open Quantum Materials Database"}, "values": {"bulk_modulus_GPa": 64.5, "shear_modulus_GPa": 36.0, "young_modulus_GPa": 91.0, "poisson_ratio": 0.26, "elastically_stable": true, "elastic_constants_GPa": {"C11": 78.5, "C12": 63.5, "C13": 41.1, "C22": 151, "C23": 45.1, "C33": 104, "C44": 44.0, "C55": 38.7, "C66": 69.1, "C15": 21.5, "C25": 22.3, "C35": -2.1, "C46": 29.7}, "density_g_per_cm3": 3.15, "hydrostatic_bulk_modulus_GPa": 58.7, "bulk_modulus_bounds_GPa": [58.7, 70.3], "shear_modulus_bounds_GPa": [29.3, 42.6], "universal_anisotropy_index": 2.5, "bulk_over_shear_modulus": 1.79, "young_moduli_along_x_y_z_GPa": [40.5, 96.1, 75.5], "linear_compressibilities_along_x_y_z_per_TPa": [10.9, 1.74, 4.4], "longitudinal_sound_speed_km_per_s": 5.97, "transverse_sound_speed_km_per_s": 3.38, "mean_sound_speed_km_per_s": 3.76, "debye_temperature_K": 497, "minimum_lattice_thermal_conductivity_W_per_m_K": 1.4}, "ground_state": {"method": "r²SCAN", "program": "dft", "energy_above_hull_meV_per_atom": 1, "magnetic_order": "none"}, "notes_on_the_results": {"notes": ["The crystal is so anisotropic that its polycrystal's shear modulus, and what follows from that, is only a rough guide."]}, "run_times": {"this_property": ["r²SCAN relaxation in a fixed cell for the elastic constants, 9 runs (52 atoms, 40 k-points): from 34 s (4 steps) to 1.8 min (6 steps) on 16 vCPUs, summing to 9.9 min."]}}